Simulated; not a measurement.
{"formula": "BeSnP2", "space_group": "I-42d", "property": "point defect", "of": {"defect": "O on P's site"}, "method": {"name": "HSE06 supercell at one k-point, with the atoms held where r²SCAN left them after a search in PBEsol, and corrected for its size", "program": "VASP 6.6.1, with our DFT code for the band gap and the permittivities, and pydefect 0.10.1 for the correction", "known_error": "Twenty donors' levels were 0.13 eV from measured ones on average, but the eight deeper than 0.1 eV were 0.3 off and the worst 1.2."}, "notes": ["Charges from +1 to −3 were calculated, in a supercell of 48 atoms whose images lie 10.1 Å apart. There, at one mean-value k-point, away from Γ, VASP relaxed 20 defect structures with PBEsol, and then, with r²SCAN, the best at each charge that the defect held. A relaxation stops, often at its first step in the second functional, once it is predicted to gain under 4 meV more in the first or 8 meV in the second, and that gain is counted. One that runs out of steps may have up to 50 meV left. The size correction (after Kumagai and Oba) uses a static permittivity of 11.7 to 11.8 by axis.", "Only the nearest neighbours are listed, so longer bonds may be left out.", "The remaining notes are on the crystal's structure and ground state.", "The gap in r²SCAN is typically 20 to 30% too narrow, by our tests."], "caution": "Some of these results are doubtful; see the notes after them.", "structure": {"cell": {"a": 5.408, "c": 10.874}, "sites": [["Be", "4a", 0, 0, 0], ["Sn", "4b", 0, 0, 0.5], ["P", "8d", 0.1986, 0.25, 0.125]], "relaxed_in": "r²SCAN", "starting_structure": "a calculated one from the Materials Project"}, "values": {"host_band_gap_eV": 1.64, "stable_charges": [1, -1], "further_charges_may_be_stable": true, "transition_levels": [{"charges": "+1/-1", "above_valence_band_eV": 0.69, "below_conduction_band_eV": 0.95}]}, "ground_state": {"method": "r²SCAN", "program": "our DFT code", "energy_above_hull_meV_per_atom": 5, "magnetic_order": "none"}, "notes_on_the_results": {"notes": ["VASP then ran HSE06 on five of the defect's structures and on the perfect cell, with the atoms held. Those are the states that were stable in r²SCAN or might become so, and the hybrid hasn't tested any other charge. The valence-band top is the perfect cell's highest level, moved by r²SCAN's step from its k-point to the true top, and the gap of 1.6 eV is HSE06's by our DFT code. These values leave out spin–orbit coupling, which narrows the ground state's gap by 0.03 eV.", "A charge of −2 isn't counted, since in r²SCAN the last carrier at −2 lies on the host, and is repelled by the defect.", "As the Fermi level rises through the gap, the defect's charge seems to go from +1 to −1, then −2. (+1/−1) lies 0.69 eV above the valence-band top and 0.95 eV below the conduction-band bottom. It takes more than one electron at once (negative U), and there the charge 0 lies 0.17 eV higher. (−1/−2) isn't settled, and came out 1.60 eV above the valence-band top and 0.04 eV below the conduction-band bottom.", "Counting from the valence-band top, the study from r²SCAN's energies, in the same gap, has (+1/−1) at 0.61 eV; (−1/−2) at 1.53 eV. Not all of that study's levels are settled.", "At a charge of +1, it has 1 Be at 1.68 Å and 2 Sn at 2.17 Å, where P had 2 Be at 2.20 Å and 2 Sn at 2.52 Å (of which 1 Be is now 3.30 Å away), and lies 0.6 Å off the site. At a charge of −1, it has 2 Be at 1.58 Å and 1 Sn at 2.42 Å, where P had 2 Be at 2.20 Å and 2 Sn at 2.52 Å (of which 1 Sn is now 2.99 Å away), and lies 0.7 Å off the site. At a charge of −2, with one unpaired electron and 47% of the atoms' spin on two Sn, it has 2 Be at 1.53 Å, where P had 2 Be at 2.20 Å and 2 Sn at 2.52 Å (of which 2 Sn are now 2.80 to 2.89 Å away), and lies 0.8 Å off the site.", "That near the conduction-band bottom, and at so high a charge, (−1/−2) may not lie in the gap at all, given the error of the correction for the cell's size. Not every starting structure settled in the search for a distortion that traps a hole at a charge of −1, so a lower state at a charge of 0 may have been missed."]}, "run_times": {"this_property": ["Our DFT code, r²SCAN single point (8 atoms, 75 k-points): 6 s on 4 vCPUs (Intel Xeon Platinum 8488C).", "Our DFT code, HSE06 single point with band energies (8 atoms, 5×5×5 k-mesh, bands at 3 k-points): 62 s on 16 vCPUs (AMD EPYC).", "Our DFT code, r²SCAN single point with band energies (8 atoms, 147 k-points, bands at 4 k-points): 7 s on 4 vCPUs (AMD EPYC).", "Our DFT code, r²SCAN DFPT Γ-point phonons, permittivity and Born charges with their ground state (8 atoms, 147 k-points, 8×8×8 k-mesh for the density and further k-points of its own for the field's response): 29 s on 16 vCPUs (AMD EPYC).", "pydefect, finite-size charge corrections, 24 runs: 2 to 3 s each on 4 vCPUs, summing to 52 s.", "Its runs, timed or not, include those on the perfect crystal, and the semilocal search for the defect's structures."]}}